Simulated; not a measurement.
{"material": "Zr₃Au on 6H-SiC(000-1)", "family": "contacts to silicon carbide", "design": {"semiconductor": "6H-SiC", "face": "(000-1)", "contact": "Zr3Au"}, "name": "Zr₃Au on 6H-SiC(000-1)", "semiconductor": "6H-SiC", "semiconductor_face": "(000-1)", "contact": "Zr3Au", "contact_structure": "relaxed from COD 1510331", "contact_space_group": "Pm-3n", "spin": "none, so any magnetic order is left out", "terminating_element": null, "segregated_element": null, "method": "Periodic cells of alternating semiconductor and contact, each with two interfaces and its own orientation of the contact, which takes the strain. The learned potential PET-MAD chose each cell's endings and arrangement. Our DFT code then relaxed all but the semiconductor's middle in r²SCAN (PAW, 480 eV). A barrier joins r²SCAN's Fermi level to the bulk's HSE06 band edges through the electrostatic potential in that middle, with spin–orbit coupling in the valence edge. It is the named face's, and the interface energy is the mean of that face's and the opposite one's. The interface energy is against the bulk semiconductor and the strained contact, whose strain energy is the learned potential's, at the chemical potentials given, which are in the middle of any range that is left free, and against the pure element for any added atoms. That with no reservoir has each cell at the potentials that favour it least, of those that the two crystals allow. A relaxation has settled once its forces are under 0.12 eV/Å and the next step promises under 0.03 eV, or once they are under 0.35 eV/Å and two steps have gained under 0.03 eV.", "check_against_measurements": {"summary": "This method failed its comparison with measurements on such contacts. Against 8 published barriers of cleanly laid or reacted contacts on bare 6H-SiC, it was 0.39 eV off (root mean square), and 0.18 eV too high on average. Seven more, on oxygen-covered 3C-SiC, were 0.71 eV too low. Over all 15, the difference between two contacts was 0.51 eV off, which is worse than the 0.41 eV of predicting none, and had the right sign in only 12 of 23 pairs that differ by 0.2 eV or more. Most compounds, and interface energies, are unchecked. The calculated gaps are 0.11 to 0.14 eV under the measured ones in Hara's thesis (Kyoto University). So these values are this method's, and aren't known to be a real contact's.", "properties": {}}, "notes": ["with one cell, the barrier is that of the arrangement found, and another search could give a different one", "on this polar face the barrier is rough, as the potential's slope in the semiconductor's middle is followed in a straight line to the face", "every interface is clean and at 0 K; the search lets the outer 3 to 4 Å of each crystal mix, which for a reactive metal can take up most or all of the contact, as that may be only 11 Å thick", "the search is short and can miss the lowest arrangement, and the barriers have no image lowering or band bending", "the k-mesh is shifted to leave out the zone's centre, so states at a band's very edge aren't sampled; a negative barrier means that the Fermi level lies in the band, and its size is rough", "VASP supplied the band edges' small steps from the k-mesh to the true extrema, and the spin–orbit shift", "the search could add or remove outer atoms, so the element that meets the contact needn't be the one that usually ends this face"], "electron_barrier_eV": 0.96, "hole_barrier_eV": 1.95, "hse06_band_gap_eV": 2.91, "interface_energy_J_per_m2": 0.89, "interface_energy_with_no_reservoir_J_per_m2": 1.04, "values_are": "means over the cells", "cells_without_a_result": 0, "barrier_standard_error_eV": 0.27, "barrier_standard_error_is": "from the 0.27 eV by which such a contact's cells usually scatter", "chemical_potentials_against_the_elements_eV": {"Si": -0.36, "C": -0.36, "Zr": -0.26, "Au": -0.77}, "cells": [{"contact_face": "(210)", "contact_strains_percent": [-0.1, -3.3], "area_angstrom2": 65.6, "formula": "C72Au9Si72Zr32", "electron_barrier_eV": 0.96, "hole_barrier_eV": 1.95, "interface_energy_J_per_m2": 0.89, "rough_electron_barrier_at_the_opposite_face_eV": 0.67, "k_mesh": [6, 2, 1], "largest_force_eV_per_angstrom": 0.107, "relaxation_settled": true, "thickest_mixed_layer_angstrom": 0.0, "contact_atoms": 41, "contact_atoms_over_3.6_angstrom_from_the_semiconductors": 25, "structure_from_the_learned_potential": {"lattice_angstrom": [[4.615, 2.664, 0.0], [-6.153, 10.658, 0.0], [-2.006, 4.679, 35.424]], "species": ["Zr", "Zr", "Zr", "Zr", "Au", "Au", "Au", "Zr", "Zr", "Zr", "Zr", "Zr", "Zr", "Zr", "Zr", "Si", "Si", "Si", "Si", "Si", "Si", "Si", "Si", "C", "C", "C", "C", "C", "C", "C", "C", "Si", "Si", "Si", "Si", "Si", "Si", "Si", "Si", "C", "C", "C", "C", "C", "C", "C", "C", "Si", "Si", "Si", "Si", "Si", "Si", "Si", "Si", "C", "C", "C", "C", "C", "C", "C", "C", "Si", "Si", "Si", "Si", "Si", "Si", "Si", "Si", "C", "C", "C", "C", "C", "C", "C", "C", "Si", "Si", "Si", "Si", "Si", "Si", "Si", "Si", "C", "C", "C", "C", "C", "C", "C", "C", "Si", "Si", "Si", "Si", "Si", "Si", "Si", "Si", "C", "C", "C", "C", "C", "C", "C", "C", "Si", "Si", "Si", "Si", "Si", "Si", "Si", "Si", "C", "C", "C", "C", "C", "C", "C", "C", "Si", "Si", "Si", "Si", "Si", "Si", "Si", "Si", "C", "C", "C", "C", "C", "C", "C", "C", "Si", "Si", "Si", "Si", "Si", "Si", "Si", "Si", "C", "C", "C", "C", "C", "C", "C", "C", "Zr", "Zr", "Zr", "Zr", "Zr", "Zr", "Zr", "Au", "Au", "Zr", "Zr", "Zr", "Au", "Zr", "Zr", "Zr", "Au", "Zr", "Zr", "Zr", "Au", "Zr", "Zr", "Zr", "Au", "Zr"], "cartesian_positions_angstrom": [[-3.32, 7.544, -15.421], [-1.047, 8.827, -15.419], [-0.498, 5.442, -15.244], [-3.61, 10.788, -15.295], [1.08, 2.712, -15.209], [4.219, 2.618, -14.994], [1.419, 7.521, -14.593], [-1.482, 11.528, -12.624], [-0.046, 3.562, -12.56], [3.021, 3.514, -12.54], [1.482, 0.909, -12.522], [-3.032, 8.953, -12.542], [-1.522, 6.284, -12.473], [0.048, 8.912, -12.424], [1.544, 6.136, -12.372], [-3.071, 12.417, -10.38], [-4.623, 9.766, -10.373], [-0.021, 1.774, -10.367], [-1.535, 9.793, -10.355], [-1.53, 4.446, -10.333], [-3.06, 7.134, -10.334], [1.527, 4.4, -10.327], [0.006, 7.112, -10.314], [1.53, 0.887, -9.793], [3.075, 3.529, -9.769], [-3.073, 8.906, -9.759], [0.01, 8.901, -9.762], [-1.537, 11.554, -9.762], [1.544, 6.201, -9.754], [-0.013, 3.537, -9.742], [-1.535, 6.225, -9.748], [-4.617, 11.549, -7.883], [3.076, 3.546, -7.867], [-3.076, 8.893, -7.863], [0.003, 8.891, -7.863], [-1.538, 11.552, -7.864], [1.54, 6.213, -7.858], [-0.005, 3.547, -7.851], [-1.537, 6.221, -7.853], [-3.078, 10.666, -7.261], [0.003, 0.003, -7.261], [1.538, 2.661, -7.259], [-1.537, 8.001, -7.258], [-4.614, 8.0, -7.256], [1.538, 7.994, -7.256], [3.074, 5.322, -7.251], [-0.0, 5.328, -7.253], [-4.613, 7.997, -5.347], [-3.077, 10.662, -5.35], [-3.077, 5.329, -5.346], [-1.537, 7.996, -5.347], [-1.538, 2.662, -5.344], [0.0, 5.329, -5.345], [0.003, 0.002, -5.35], [1.54, 2.663, -5.348], [-1.538, 11.548, -4.728], [1.538, 0.889, -4.725], [0.001, 8.883, -4.726], [-3.075, 8.885, -4.727], [1.539, 6.217, -4.725], [-1.538, 6.218, -4.726], [3.078, 3.551, -4.726], [0.001, 3.552, -4.726], [-1.538, 11.546, -2.831], [1.538, 0.888, -2.831], [0.0, 8.882, -2.831], [-3.077, 8.882, -2.831], [1.538, 6.217, -2.831], [-1.538, 6.217, -2.831], [3.077, 3.553, -2.831], [0.0, 3.553, -2.831], [-3.077, 12.434, -2.204], [0.0, 1.776, -2.204], [-1.538, 9.77, -2.204], [-4.615, 9.77, -2.204], [0.0, 7.105, -2.204], [-3.077, 7.105, -2.204], [1.538, 4.441, -2.204], [-1.538, 4.441, -2.204], [-3.077, 12.434, -0.317], [0.0, 1.776, -0.317], [-1.538, 9.77, -0.317], [-4.615, 9.77, -0.317], [0.0, 7.105, -0.317], [-3.077, 7.105, -0.317], [1.538, 4.441, -0.317], [-1.538, 4.441, -0.317], [-4.615, 7.993, 0.307], [-3.077, 10.658, 0.307], [-3.077, 5.329, 0.307], [-1.538, 7.993, 0.307], [-1.538, 2.664, 0.307], [0.0, 5.329, 0.307], [0.0, 0.0, 0.307], [1.538, 2.664, 0.307], [-4.615, 7.993, 2.2], [-3.077, 10.658, 2.2], [-3.077, 5.329, 2.2], [-1.538, 7.993, 2.2], [-1.538, 2.664, 2.2], [0.0, 5.329, 2.2], [0.0, 0.0, 2.2], [1.538, 2.664, 2.2], [-3.077, 12.434, 2.831], [0.0, 1.776, 2.831], [-1.538, 9.77, 2.831], [-4.615, 9.77, 2.831], [0.0, 7.105, 2.831], [-3.077, 7.105, 2.831], [1.538, 4.441, 2.831], [-1.538, 4.441, 2.831], [-3.076, 12.434, 4.712], [0.0, 1.778, 4.716], [-1.539, 9.764, 4.715], [-4.614, 9.766, 4.715], [-0.0, 7.102, 4.716], [-3.077, 7.099, 4.718], [1.537, 4.44, 4.716], [-1.54, 4.44, 4.719], [-1.54, 11.543, 5.34], [1.54, 0.889, 5.343], [-0.001, 8.874, 5.348], [-3.076, 8.875, 5.348], [1.538, 6.213, 5.353], [-1.536, 6.214, 5.354], [3.075, 3.556, 5.345], [-0.001, 3.554, 5.357], [3.076, 3.558, 7.218], [-4.61, 11.545, 7.218], [-1.544, 11.535, 7.218], [1.54, 6.218, 7.232], [0.002, 3.559, 7.239], [-1.536, 6.218, 7.236], [-0.004, 8.866, 7.231], [-3.081, 8.865, 7.23], [-0.003, 0.006, 7.821], [-0.014, 10.641, 7.836], [-3.066, 5.32, 7.856], [-3.083, 10.645, 7.847], [1.543, 2.666, 7.858], [-1.535, 2.667, 7.872], [0.004, 5.335, 7.881], [-1.542, 7.984, 7.876], [-6.147, 10.649, 9.69], [-0.05, 10.603, 9.722], [1.574, 2.683, 9.741], [-3.069, 5.339, 9.745], [-3.063, 10.614, 9.736], [-1.548, 2.676, 9.759], [0.015, 5.351, 9.778], [-1.56, 8.013, 9.78], [-1.554, 11.562, 10.334], [-4.601, 11.527, 10.358], [-3.142, 8.834, 10.372], [0.027, 3.578, 10.406], [0.016, 8.848, 10.388], [3.094, 3.551, 10.403], [1.552, 6.231, 10.444], [-1.554, 6.235, 10.435], [0.056, 1.788, 11.99], [-4.694, 9.663, 12.07], [-3.052, 12.28, 12.122], [-1.432, 4.483, 12.189], [-0.055, 7.119, 12.196], [-3.262, 7.139, 12.238], [1.629, 4.517, 12.339], [-1.719, 9.635, 12.802], [-0.182, 0.431, 14.234], [-2.894, 5.288, 14.656], [1.8, 2.472, 14.885], [-1.288, 7.828, 14.99], [0.211, 5.274, 14.969], [-1.4, 11.079, 15.084], [-3.793, 9.864, 15.175], [-1.421, 2.87, 15.346], [-3.867, 7.099, 16.639], [-0.208, 0.75, 16.954], [-1.471, 5.615, 17.594], [0.824, 6.937, 17.581], [-3.413, 11.655, 17.563], [-1.851, 8.922, 17.711], [1.154, 3.703, 17.421], [-5.099, 9.202, 18.142], [-1.398, 2.797, 18.521], [-3.809, 7.027, 19.855]]}, "structure_relaxed_in_r2scan": {"lattice_angstrom": [[4.615, 2.664, 0.0], [-6.153, 10.658, 0.0], [-2.151, 4.663, 35.445]], "species": ["Zr", "Zr", "Zr", "Zr", "Au", "Au", "Au", "Zr", "Zr", "Zr", "Zr", "Zr", "Zr", "Zr", "Zr", "Si", "Si", "Si", "Si", "Si", "Si", "Si", "Si", "C", "C", "C", "C", "C", "C", "C", "C", "Si", "Si", "Si", "Si", "Si", "Si", "Si", "Si", "C", "C", "C", "C", "C", "C", "C", "C", "Si", "Si", "Si", "Si", "Si", "Si", "Si", "Si", "C", "C", "C", "C", "C", "C", "C", "C", "Si", "Si", "Si", "Si", "Si", "Si", "Si", "Si", "C", "C", "C", "C", "C", "C", "C", "C", "Si", "Si", "Si", "Si", "Si", "Si", "Si", "Si", "C", "C", "C", "C", "C", "C", "C", "C", "Si", "Si", "Si", "Si", "Si", "Si", "Si", "Si", "C", "C", "C", "C", "C", "C", "C", "C", "Si", "Si", "Si", "Si", "Si", "Si", "Si", "Si", "C", "C", "C", "C", "C", "C", "C", "C", "Si", "Si", "Si", "Si", "Si", "Si", "Si", "Si", "C", "C", "C", "C", "C", "C", "C", "C", "Si", "Si", "Si", "Si", "Si", "Si", "Si", "Si", "C", "C", "C", "C", "C", "C", "C", "C", "Zr", "Zr", "Zr", "Zr", "Zr", "Zr", "Zr", "Au", "Au", "Zr", "Zr", "Zr", "Au", "Zr", "Zr", "Zr", "Au", "Zr", "Zr", "Zr", "Au", "Zr", "Zr", "Zr", "Au", "Zr"], "cartesian_positions_angstrom": [[-3.246, 7.548, -15.416], [-0.941, 8.816, -15.471], [-0.394, 5.571, -15.287], [-3.515, 10.809, -15.323], [1.156, 2.733, -15.276], [4.35, 2.692, -15.037], [1.607, 7.522, -14.567], [-1.437, 11.52, -12.794], [-0.055, 3.564, -12.682], [3.035, 3.46, -12.59], [1.461, 0.936, -12.518], [-3.05, 8.947, -12.535], [-1.539, 6.298, -12.465], [0.046, 8.896, -12.425], [1.528, 6.125, -12.341], [-3.055, 12.403, -10.413], [-4.657, 9.753, -10.405], [-0.044, 1.792, -10.402], [-1.544, 9.816, -10.387], [-1.507, 4.436, -10.374], [-3.065, 7.141, -10.353], [1.511, 4.363, -10.361], [-0.0, 7.112, -10.33], [1.52, 0.887, -9.8], [3.07, 3.519, -9.758], [-3.084, 8.915, -9.758], [-0.0, 8.905, -9.761], [-1.546, 11.55, -9.709], [1.545, 6.188, -9.77], [-0.017, 3.532, -9.7], [-1.541, 6.22, -9.742], [-4.622, 11.547, -7.897], [3.072, 3.541, -7.873], [-3.082, 8.895, -7.873], [-0.004, 8.889, -7.872], [-1.542, 11.55, -7.848], [1.537, 6.205, -7.88], [-0.01, 3.542, -7.84], [-1.544, 6.216, -7.861], [-3.086, 10.664, -7.246], [-0.0, 0.005, -7.246], [1.536, 2.656, -7.246], [-1.544, 7.998, -7.252], [-4.614, 7.996, -7.243], [1.531, 7.987, -7.254], [3.066, 5.317, -7.24], [-0.005, 5.328, -7.243], [-4.616, 7.993, -5.35], [-3.083, 10.66, -5.352], [-3.081, 5.326, -5.354], [-1.542, 7.996, -5.354], [-1.545, 2.659, -5.348], [-0.003, 5.329, -5.349], [-0.001, 0.003, -5.352], [1.537, 2.659, -5.351], [-1.541, 11.547, -4.721], [1.536, 0.887, -4.716], [-0.003, 8.881, -4.721], [-3.079, 8.883, -4.719], [1.535, 6.216, -4.718], [-1.543, 6.218, -4.722], [3.073, 3.55, -4.717], [-0.003, 3.55, -4.721], [-1.538, 11.546, -2.831], [1.538, 0.888, -2.831], [0.0, 8.882, -2.831], [-3.077, 8.882, -2.831], [1.538, 6.217, -2.831], [-1.538, 6.217, -2.831], [3.077, 3.553, -2.831], [0.0, 3.553, -2.831], [-3.077, 12.434, -2.204], [0.0, 1.776, -2.204], [-1.538, 9.77, -2.204], [-4.615, 9.77, -2.204], [0.0, 7.105, -2.204], [-3.077, 7.105, -2.204], [1.538, 4.441, -2.204], [-1.538, 4.441, -2.204], [-3.077, 12.434, -0.317], [0.0, 1.776, -0.317], [-1.538, 9.77, -0.317], [-4.615, 9.77, -0.317], [0.0, 7.105, -0.317], [-3.077, 7.105, -0.317], [1.538, 4.441, -0.317], [-1.538, 4.441, -0.317], [-4.615, 7.993, 0.307], [-3.077, 10.658, 0.307], [-3.077, 5.329, 0.307], [-1.538, 7.993, 0.307], [-1.538, 2.664, 0.307], [0.0, 5.329, 0.307], [0.0, 0.0, 0.307], [1.538, 2.664, 0.307], [-4.615, 7.993, 2.2], [-3.077, 10.658, 2.2], [-3.077, 5.329, 2.2], [-1.538, 7.993, 2.2], [-1.538, 2.664, 2.2], [0.0, 5.329, 2.2], [0.0, 0.0, 2.2], [1.538, 2.664, 2.2], [-3.077, 12.434, 2.831], [0.0, 1.776, 2.831], [-1.538, 9.77, 2.831], [-4.615, 9.77, 2.831], [0.0, 7.105, 2.831], [-3.077, 7.105, 2.831], [1.538, 4.441, 2.831], [-1.538, 4.441, 2.831], [-3.074, 12.435, 4.718], [0.003, 1.778, 4.722], [-1.535, 9.767, 4.72], [-4.611, 9.769, 4.72], [0.004, 7.103, 4.72], [-3.073, 7.103, 4.722], [1.538, 4.44, 4.721], [-1.536, 4.441, 4.724], [-1.537, 11.547, 5.338], [1.543, 0.891, 5.342], [0.004, 8.875, 5.344], [-3.072, 8.878, 5.344], [1.542, 6.212, 5.35], [-1.532, 6.216, 5.349], [3.077, 3.556, 5.344], [0.001, 3.553, 5.356], [3.083, 3.559, 7.232], [-4.604, 11.546, 7.23], [-1.539, 11.54, 7.225], [1.549, 6.217, 7.242], [0.009, 3.558, 7.251], [-1.527, 6.218, 7.242], [0.003, 8.87, 7.235], [-3.074, 8.87, 7.236], [0.005, 0.011, 7.83], [-0.008, 10.645, 7.829], [-3.056, 5.321, 7.851], [-3.074, 10.649, 7.847], [1.549, 2.667, 7.862], [-1.529, 2.666, 7.877], [0.011, 5.335, 7.882], [-1.534, 7.986, 7.867], [-6.139, 10.643, 9.712], [-0.038, 10.613, 9.719], [1.58, 2.671, 9.752], [-3.063, 5.334, 9.744], [-3.049, 10.612, 9.744], [-1.534, 2.678, 9.777], [0.02, 5.345, 9.785], [-1.547, 8.018, 9.777], [-1.54, 11.564, 10.329], [-4.586, 11.526, 10.371], [-3.125, 8.839, 10.353], [0.034, 3.566, 10.416], [0.03, 8.852, 10.367], [3.095, 3.549, 10.416], [1.556, 6.232, 10.443], [-1.54, 6.231, 10.439], [0.062, 1.752, 12.007], [-4.66, 9.667, 12.094], [-2.987, 12.285, 12.147], [-1.452, 4.482, 12.203], [-0.028, 7.098, 12.187], [-3.233, 7.162, 12.183], [1.594, 4.505, 12.274], [-1.61, 9.622, 12.894], [-0.227, 0.413, 14.265], [-3.055, 5.374, 14.633], [1.706, 2.524, 14.826], [-1.424, 7.736, 14.964], [0.16, 5.294, 14.904], [-1.418, 11.079, 15.161], [-3.842, 9.952, 15.232], [-1.494, 2.905, 15.258], [-3.897, 7.124, 16.671], [-0.273, 0.778, 16.972], [-1.49, 5.597, 17.577], [0.801, 6.962, 17.596], [-3.46, 11.684, 17.573], [-1.867, 8.931, 17.704], [1.133, 3.696, 17.397], [-5.126, 9.248, 18.154], [-1.439, 2.799, 18.543], [-3.872, 7.057, 19.837]]}}], "notes_on_the_results": {"notes": ["the search could add or remove atoms at the chemical potentials given, as if from a reservoir, and the interface energy includes what that gained; had the two crystals been their only source, with pure elements left over, the same cells would give 1.04 J/m², or less if those elements reacted in turn"]}, "run_times": ["structure search with the learned potential PET-MAD, 2 runs (165 to 185 atoms): 759 to 857 s each on 16 vCPUs (AMD EPYC).", "r²SCAN relaxation in our DFT code (185 atoms): 416 s on 16 vCPUs (Intel Xeon).", "r²SCAN single point in our DFT code (185 atoms): 624 s on 16 vCPUs (Intel Xeon)."]}